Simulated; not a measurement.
{"formula": "Mn3Ni12Sn", "space_group": "P4/mmm", "property": "magnetic ground state among collinear orders", "method": {"name": "r²SCAN", "program": "dft", "known_error": "On metals of V to Ni other than oxides and halides in our tests, it told rightly whether a magnet has a net moment or is an antiferromagnet in 82 of 96, made strong magnets' net moments 14% too large on average, and gave moments to 13 of 22 that have no magnetic order. Its competing phases and elements may have used any of our builds. Put on one zero, their energies agreed within 0.13 meV per atom in nine of ten, but about one magnetic run in fifty ended in another state."}, "notes": ["The moments are spins alone, and a site's is that within a sphere whose radius is about 0.4 of its atom's shortest bond.", "A label such as Mn1 counts that element's sites, in the structure's order.", "The values with spin–orbit coupling rest on a further run, with no atom moved and the spins started along c. All the others leave it out.", "Moments that are too large can reverse the polarisation's sign, as they do in iron.", "In our tests r²SCAN made most magnetic metals' net moments too large, a few by over half. A weak moment can be several times too large, and even a large one may not be real."], "caution": "Some of these results are doubtful; see the notes after them.", "structure": {"cell": {"a": 3.6, "c": 14.261}, "sites": [["Mn", "1a", 0, 0, 0], ["Mn", "2g", 0, 0, 0.2441], ["Ni", "1c", 0.5, 0.5, 0], ["Ni", "1d", 0.5, 0.5, 0.5], ["Ni", "2h", 0.5, 0.5, 0.2457], ["Ni", "4i", 0, 0.5, 0.1223], ["Ni", "4i", 0, 0.5, 0.3666], ["Sn", "1b", 0, 0, 0.5]], "relaxed_in": "r²SCAN", "starting_structure": "a calculated one from the Alexandria database"}, "values": {"magnetic_order": "ferromagnetic", "kind_of_order_is_decided_in_this_method": false, "net_moment_μB_per_formula_unit": 17.38, "magnetisation_T": 1.1, "site_moments_μB": {"Mn1": 3.55, "Mn2": 3.55, "Ni1": 0.75, "Ni2": 0.25, "Ni3": 0.73, "Ni4": 0.75, "Ni5": 0.51}, "spin_polarisation_at_fermi_level_percent": -27, "with_spin_orbit": {"sizes_of_spin_moments_μB": {"Mn": 3.56, "Ni": {"from": 0.27, "to": 0.78}}, "net_spin_moment_μB_per_formula_unit": 17.68}, "without_it_on_the_same_k_points": {"sizes_of_spin_moments_μB": {"Mn": 3.56, "Ni": {"from": 0.28, "to": 0.78}}, "net_spin_moment_μB_per_formula_unit": 17.72}, "list_of_orders": [{"order": "parallel spins", "energy_meV_per_magnetic_atom": 0}, {"order": "spins opposed in none of the Mn1–Mn2 pairs at 3.48 Å, none of the Mn1–Mn1 pairs at 3.60 Å and all of the Mn2–Mn2 pairs at 7.30 Å", "energy_meV_per_magnetic_atom": 3.9}, {"order": "spins opposed in none of the Mn1–Mn2 pairs at 3.48 Å, 1/4 of the Mn1–Mn1 pairs at 3.60 Å and none of the Mn2–Mn2 pairs at 7.30 Å", "energy_meV_per_magnetic_atom": 46}, {"order": "spins opposed in all of the Mn1–Mn2 pairs at 3.48 Å, none of the Mn1–Mn1 pairs at 3.60 Å and none of the Mn2–Mn2 pairs at 7.30 Å", "energy_meV_per_magnetic_atom": 55}]}, "ground_state": {"method": "r²SCAN", "program": "dft", "energy_above_hull_meV_per_atom": 12}, "notes_on_the_results": {"notes": ["By their coarse meshes of k-points, the list's energies can be several meV off.", "The polarisation is averaged over about 0.1 eV, and is negative since it favours the minority spin.", "The magnetic order is undecided, since the lowest states are too close to rank with confidence. One of them has opposed spins and no net moment, and the values are for another.", "This is the lowest state found from 15 collinear starts. The list's distances and energies, per magnetic atom, are from rougher runs with fewer k-points, on the structure relaxed from parallel spins. With the two compared states relaxed and with the full k-points, the best other state lies 3.3 meV per magnetic atom higher. The list leaves out further states, from +63 up. The atoms that count as magnetic here are all of the Mn and 11/12 of the Ni."]}}